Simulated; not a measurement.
{"formula": "Mg2HgZnS4", "space_group": "I-42m", "property": "point defect", "of": {"defect": "N on S's site"}, "method": {"name": "HSE06 supercell at one k-point, with the atoms held where r²SCAN left them after a search in PBEsol, and corrected for its size", "program": "VASP 6.6.1, with our DFT code for the band gap and the permittivities, and pydefect 0.10.1 for the correction"}, "notes": ["Charges from +3 to −1 were calculated, in a supercell of 48 atoms whose images lie 10.6 Å apart. There, at one mean-value k-point, away from Γ, VASP relaxed 18 defect structures with PBEsol, and then, with r²SCAN, the best at each charge that the defect held. A relaxation stops, often at its first step in the second functional, once it is predicted to gain under 4 meV more in the first or 8 meV in the second, and that gain is counted. One that runs out of steps may have up to 50 meV left. The size correction (after Kumagai and Oba) uses a static permittivity of 9.2 to 9.3 by axis.", "VASP then ran HSE06 on six of the defect's structures and on the perfect cell, with the atoms held. Those are the states that were stable in r²SCAN or might become so, and the hybrid hasn't tested any other charge. The valence-band top is the perfect cell's highest level, moved by r²SCAN's step from its k-point to the true top, and the gap of 2.8 eV is HSE06's by our DFT code. These values leave out spin–orbit coupling, which hardly changes the ground state's gap.", "Only the nearest neighbours are listed, so longer bonds may be left out.", "The remaining notes are on the crystal's structure and ground state.", "The gap in r²SCAN is typically 20 to 30% too narrow, by our tests."], "caution": "Some of these results are doubtful; see the notes after them.", "structure": {"cell": {"a": 5.691, "c": 11.155}, "sites": [["Mg", "4d", 0, 0.5, 0.25], ["Hg", "2a", 0, 0, 0], ["Zn", "2b", 0, 0, 0.5], ["S", "8i", 0.2326, 0.2326, 0.374]], "relaxed_in": "r²SCAN", "starting_structure": "a calculated one from the Alexandria database"}, "values": {"host_band_gap_eV": 2.79, "stable_charges": [2, 1, -1], "transition_levels": [{"charges": "+2/+1", "above_valence_band_eV": 0.38, "below_conduction_band_eV": 2.4}, {"charges": "+1/-1", "above_valence_band_eV": 1.07, "below_conduction_band_eV": 1.72}]}, "ground_state": {"method": "r²SCAN", "program": "our DFT code", "energy_above_hull_meV_per_atom": 29, "magnetic_order": "none"}, "notes_on_the_results": {"notes": ["As the Fermi level rises through the gap, the defect's charge goes from +2 to +1, then −1. (+2/+1) lies 0.38 eV above the valence-band top and 2.40 eV below the conduction-band bottom. (+1/−1) lies 1.07 eV above the valence-band top and 1.72 eV below the conduction-band bottom. It takes more than one electron at once (negative U), and there the charge 0 lies 0.55 eV higher.", "Counting from the valence-band top, the study from r²SCAN's energies, in the same gap, has (+2/+1) at 0.37 eV; (+1/−1) at 0.93 eV.", "At a charge of −1, it has 1 Zn at 1.96 Å, 2 Mg at 2.03 Å and 1 Hg at 2.19 Å, where S had 1 Zn at 2.34 Å, 2 Mg at 2.45 Å and 1 Hg at 2.57 Å. At a charge of +1, it has 1 S at 1.82 Å, 1 Zn at 2.00 Å and 2 Mg at 2.09 Å, where S had 1 Zn at 2.34 Å, 2 Mg at 2.45 Å and 1 Hg at 2.57 Å (of which 1 Hg is now 4.22 Å away), and lies 1.1 Å off the site, and one S atom has moved 1.0 Å towards the defect's site. At a charge of +2, with one unpaired electron and 87% of the atoms' spin on one S and one N, it has 1 S at 1.68 Å, 1 Zn at 2.11 Å and 2 Mg at 2.17 to 2.19 Å, where S had 1 Zn at 2.34 Å, 2 Mg at 2.45 Å and 1 Hg at 2.57 Å (of which 1 Hg is now 4.30 Å away), and lies 1.1 Å off the site, and one S atom has moved 1.2 Å towards the defect's site.", "At a charge of +3, HSE06 leaves a force of 1.2 eV/Å, net of any in the perfect cell, on an atom of a localised state that misses being stable by 0.34 eV, so that state might gain up to some tenths of an eV by relaxing.", "HSE06 often makes so wide a gap too narrow, by a few tenths of an eV or, in the widest, by over 2 eV, so levels may lie further from one edge or both than is given, and one just inside the true gap may be missed."], "on_the_method": {"known_error": "Only two deep acceptors' levels were checked, which were 0.06 and 0.13 eV deeper than measured."}}, "run_times": {"this_property": ["Our DFT code, r²SCAN single point (8 atoms, 75 k-points): 4 s on 4 vCPUs (AMD EPYC).", "Our DFT code, HSE06 single point (8 atoms, 75 k-points): 25 s on 16 vCPUs (AMD EPYC).", "Our DFT code, r²SCAN single point with band energies (8 atoms, 5×5×5 k-mesh, bands at 4 k-points): 6 s on 4 vCPUs (AMD EPYC).", "Our DFT code, r²SCAN DFPT Γ-point phonons, permittivity and Born charges with their ground state (8 atoms, 75 k-points, further k-points of its own for the field's response): 23 s on 16 vCPUs (AMD EPYC).", "pydefect, finite-size charge corrections, 30 runs: 2 to 4 s each on 4 vCPUs, summing to 79 s.", "Its runs, timed or not, include those on the perfect crystal, and the semilocal search for the defect's structures."]}}